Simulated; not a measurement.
{"formula": "SrCaZn2F8", "space_group": "I-4", "property": "band gap under pressure", "method": {"name": "r²SCAN, from cells of slightly less and more volume with the shape and atoms relaxed, at 0 K", "program": "dft", "known_error": "In our tests of r²SCAN on nine mostly stiff crystals without moments, the gap's dE/d ln V was on average 1.0 eV from the measured one and its dE/dP 7 meV per GPa, though a soft crystal's error per GPa can be many times that."}, "notes": ["The remaining notes are on the crystal's structure and ground state.", "The gap of a halide in r²SCAN is typically 25 to 35% too narrow, by our tests."], "structure": {"cell": {"a": 5.352, "c": 11.311}, "sites": [["Sr", "2a", 0, 0, 0], ["Ca", "2c", 0, 0.5, 0.25], ["Zn", "2b", 0, 0, 0.5], ["Zn", "2d", 0, 0.5, 0.75], ["F", "8g", 0.1619, 0.258, 0.4096], ["F", "8g", 0.1804, 0.756, 0.8332]], "relaxed_in": "r²SCAN", "starting_structure": "a calculated one from the Alexandria database"}, "values": {"gap_slope_with_pressure_meV_per_GPa": 47.4, "gap_slope_with_log_volume_eV": -3.4, "least_direct_gap_slope_with_log_volume_eV": -3.4, "hydrostatic_bulk_modulus_GPa": 71.7}, "ground_state": {"method": "r²SCAN", "program": "dft", "energy_above_hull_meV_per_atom": 20, "band_gap_eV": 5.87, "magnetic_order": "none"}, "notes_on_the_results": {"notes": ["With 2% less and more volume (steps of 0.02 in ln V), and the shape and atoms relaxed, the pressure changes by +1.48 and −1.39 GPa, which is a bulk modulus of 71.7 GPa. Each 1% of volume changes a by 0.30% and c by 0.41%.", "The r²SCAN gap changes by +69 meV when squeezed and by −67 meV when stretched, so dE/d ln V is −3.40 eV and dE/dP is 47.4 meV per GPa.", "The gap stays direct, so the least direct gap has nearly the same slope."]}, "run_times": {"this_property": ["r²SCAN relaxation in a fixed cell, 5 runs (12 atoms, 245 k-points): from 11 s (1 step) to 16 s (3 steps) on 16 vCPUs, summing to 63 s.", "r²SCAN single point with band energies, 3 runs (12 atoms, 75 k-points, bands at 24 k-points): 10 to 12 s each on 4 vCPUs (AMD EPYC), summing to 33 s.", "Together these used 19 vCPU-minutes."]}}